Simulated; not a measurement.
{"formula": "Ti2Co4Al3", "space_group": "P-3m1", "property": "orbital make-up of the electronic states", "method": {"name": "r²SCAN, with Löwdin's projections of the states", "program": "our DFT code", "known_error": "In our tests on 61 crystals, our DFT code and VASP agreed within 0.05 eV on a centre and 1 point on a share nine times in ten, but another choice of orbitals often changes a share by 10 to 60% of itself, and typically moves a centre by 0.1 eV, or by 0.3 for an early metal's d and 0.7 for a metal's p."}, "notes": ["Our DFT code projects the states on free atoms' orbitals, made orthogonal by Löwdin's method, and our own script averages over energy, so counts and shares are approximate.", "A shell's centre is the mean energy of the middle 80% of its filled states, over all its element's atoms, and its marks are the means around their 10% and 90% points. Its count includes its share of the bonds, so a formally empty shell has one too.", "Energies are from the Fermi level, and states are counted down to −12 eV, or −17 for Ti 3d and Al 3p. A shell may have gaps between its marks, so its centre is a mean and needn't be a level. Weight in a distant band can pull a mark far out, and the centre too.", "Densities of states are of both spins, and are converged to about 5%, except beside narrow peaks and in dips. Those at the Fermi level are averaged over about 0.1 eV, so beside a steep edge they take in its tail.", "The rest of the states lies in shells that aren't named, such as most elements' outer s, or in no orbital, as between the atoms. Most metals' empty p shells aren't projected on, so their neighbours' counts and shares take in part of that weight.", "The remaining notes are on the crystal's structure and ground state.", "r²SCAN puts the magnetic metals Cr, Fe and Co too low in energy beside many of their compounds, so one that has been made can seem unstable, most of all where that element is among its competing phases.", "r²SCAN can give a metal moments that are too large, or that the real one lacks, and can choose the wrong order."], "structure": {"cell": {"a": 4.156, "c": 7.695}, "sites": [["Ti", "2d", "1/3", "2/3", 0.2111], ["Co", "2c", 0, 0, 0.3449], ["Co", "2d", "1/3", "2/3", 0.8918], ["Al", "1a", 0, 0, 0], ["Al", "2d", "1/3", "2/3", 0.5761]], "relaxed_in": "r²SCAN", "starting_structure": "a calculated one from the Alexandria database"}, "values": {"filled_shells": {"Ti 3d": {"electrons_per_atom": 3.0, "centre_eV": -2.43, "lower_mark_eV": -5.0, "upper_mark_eV": -0.6}, "Co 3d": {"electrons_per_atom": 7.9, "centre_eV": -2.45, "lower_mark_eV": -4.1, "upper_mark_eV": -1.1}, "Al 3p": {"electrons_per_atom": 2.6, "centre_eV": -3.77, "lower_mark_eV": -7.1, "upper_mark_eV": -1.1}}, "states_at_the_fermi_level_per_eV_per_atom": 0.46, "mean_states_per_eV_per_atom_in_ranges_from_the_fermi_level": {"−1.5 to 0 eV": 0.67, "−0.3 to 0 eV": 0.42, "0 to 0.3 eV": 0.44, "0 to 1.5 eV": 0.78}, "shares_at_the_fermi_level_percent": {"Co 3d": 45, "Ti 3d": 33, "Al 3p": 13, "the rest": 9}, "states_at_the_fermi_level_per_eV_per_atom_of_its_element": {"Ti 3d": 0.68, "Co 3d": 0.47, "Al 3p": 0.19}}, "ground_state": {"method": "r²SCAN", "program": "our DFT code", "energy_above_hull_meV_per_atom": 76, "magnetic_order": "ferromagnetic"}, "notes_on_the_results": {"notes": ["Within 1.5 eV of the Fermi level the density of states, per eV and atom and averaged over about 0.1 eV, is highest (1.47) at +1.30 eV. Within 1.5 eV of the Fermi level it is lowest (0.24) at −0.35 eV."]}, "run_times": {"this_property": ["Our DFT code, r²SCAN single point with density of states (9 atoms, 500 k-points, 2,916-point k-mesh for the density of states, spin-polarised): 23 s on 16 vCPUs (AMD EPYC)."]}}